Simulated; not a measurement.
{"formula": "Sr11Ga4Sn3", "space_group": "Fm-3m", "property": "dilute substitutional solute", "of": {"solute": "Mn"}, "method": {"name": "r²SCAN supercell, relaxed in a fixed cell and corrected for its strain", "program": "dft", "known_error": "In pure non-magnetic metals, plain r²SCAN missed 22 measured heats of solution by 0.13 eV on average and up to 0.5, 32 changes of volume by 0.6 Å³ and up to 3.8, with transition metals' the worst, and 18 bindings with a vacancy by 0.07 eV and up to 0.2, and all three heats at saturation were 0.3 to 0.7 eV too high; no compound was checked; no magnet was checked in this functional."}, "notes": ["One atom of Mn took the place of one of Sr or Ga or Sn in an antiferromagnetic supercell of 72 atoms that repeats every 12.2 Å, and the atoms were relaxed in the fixed cell. Each of nine unlike sites was calculated.", "An element's sites are numbered in the order in which the structure lists them.", "The values leave out spin–orbit coupling."], "caution": "Some of these results are doubtful; see the notes after them.", "values": {"heat_of_solution_from_its_element_eV": null, "heat_of_solution_at_saturation_eV": null, "change_of_volume_Å3_per_solute_atom": null}, "structure": {"cell": {"a": 17.218}, "sites": [["Sr", "4a", 0, 0, 0], ["Sr", "4b", 0.5, 0.5, 0.5], ["Sr", "32f", 0.3691, 0.3691, 0.3691], ["Sr", "48h", 0, 0.1668, 0.1668], ["Ga", "32f", 0.1944, 0.1944, 0.1944], ["Sn", "24e", 0.2836, 0, 0]], "relaxed_in": "r²SCAN", "starting_structure": "a calculated one from the Materials Project"}, "ground_state": {"method": "r²SCAN", "program": "dft", "energy_above_hull_meV_per_atom": 16, "magnetic_order": "antiferromagnetic"}, "notes_on_the_results": {"notes": ["With the Mn on Ga, a check fails. It changes the moments of atoms over 5.2 Å away by up to 0.4 μB, so the supercell has left the crystal's magnetic state. So the numbers below are only as calculated, and none counts as a value.", "Its heat of solution on Sr1 is 0.02 eV, counted from antiferromagnetic δ-Mn (space group Im-3m, lower in r²SCAN than its usual form). That is for the growth of the host that favours the solute most, with a chemical potential, counted from the element at 0 K, of 0.00 eV for Sr, in equilibrium with elemental Sr. The heat would be 0.50 eV on Ga, 0.55 eV on Ga, 0.96 eV on Sn, 1.59 eV on Sr4, 1.66 eV on Sr4, 2.02 eV on Sr2, 2.21 eV on Sr3 and 2.21 eV on Sr3, in the growth that favours each. None of the compounds of Mn that were calculated would form first in that growth, so the heat at saturation is the same. With little or no cost even then, it may dissolve far beyond the dilute limit, or form a compound that isn't listed.", "With the Mn on Sr1, relaxing moves the nearest atoms: 12 Sr by 0.15 Å inwards on average. The Mn stays on the site, and as nearest neighbours has 12 Sr at 3.87 to 3.95 Å. By the cell's stress and the host's bulk modulus, each atom of Mn would shrink the crystal by 31.4 Å³, or 89% of a mean atom's volume. For the fixed cell's strain, 0.02 eV has been taken off its energy there. For a large misfit, larger cells changed the heats by up to 0.2 eV in our three tests, and may change them by more. The solute is set against the supercell relaxed without it, which lies 0.08 eV under the undistorted crystal. The Mn has a moment of 5.50 μB. A real solute's may fluctuate or be screened, which this calculation can't show, and its size and heat depend on it. The cell has a net moment of 6.95 μB, along the solute's.", "On Ga the Mn would change the volume by +7.5 Å³, has a moment of 4.23 μB, and has 3 Ga at 2.65 Å. On Sn it would change the volume by +9.9 Å³, has a moment of 5.19 μB, and has 9 Sr at 3.49 to 4.00 Å. On Sr4 it would change the volume by −21.3 Å³, ends 0.89 Å off the site, has a moment of 4.22 μB, and has 1 Ga at 2.70 Å and 2 Sn at 3.10 to 3.14 Å.", "With the Mn on Sr2, a check fails. It changes the moments of atoms over 6.4 Å away by up to 0.3 μB, so the supercell has left the crystal's magnetic state. With the Mn on Sr3, a check fails. It changes the moments of atoms over 5.8 Å away by up to 0.4 μB, so the supercell has left the crystal's magnetic state. That bears only on a much dearer site's figure.", "No site between the atoms was calculated. Each cell was relaxed again after the Mn had been pushed 0.3 Å off its place, so that no symmetry could hold it. That lowered the cell's energy by 0.04 eV for the lone Mn on Sr1, 0.07 eV for the lone Mn on Ga, 0.28 eV for the lone Mn on Sr4 and 0.16 eV for the lone Mn on Sr3, and the results above are for those forms. A lower form may still have been missed. Zero-point motion and the entropy of vibrations are left out.", "The remaining notes are on the crystal's structure and ground state.", "DFT often gives a metal weak moments that the real one lacks, so this one's may not be real."]}, "run_times": {"this_property": ["Choice of a supercell: 2 s on 16 vCPUs (AMD EPYC).", "r²SCAN single point, 46 runs (72 atoms, spin-polarised): from 39 s (16 k-points) to 77 min (64 k-points) on 16 vCPUs, summing to 6.2 h.", "r²SCAN single point, 10 runs (72 atoms, 64 k-points, spin-polarised): 16 to 32 min each on 32 vCPUs (Intel Xeon), summing to 4.0 h.", "r²SCAN relaxation in a fixed cell, 37 runs (72 atoms, 16 k-points, spin-polarised): from 79 s (6 steps) to 50 min (10 steps) on 16 vCPUs, summing to 9.3 h.", "Together these used 377 vCPU-hours.", "Its runs, timed or not, include those on the perfect crystal, but not any shared ones behind its elements' energies and its competing phases."]}}